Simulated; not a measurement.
{"formula": "RbAgPbCl6", "space_group": "P312", "property": "band gap", "method": {"name": "HSE06, without phonons or spin–orbit coupling, but for the values that name the coupling", "program": "our DFT code", "known_error": "In our tests on 80 compounds of Cu or Ag, HSE06 missed the measured gap by 0.35 eV on average, and was usually too narrow."}, "notes": ["HSE06's band edges were sought on its k-mesh, at points where the ground state's bands lie at or near their edges, and where its own levels pointed to a narrower gap. So a place that symmetry doesn't fix is usually taken from those bands, and is only rough.", "The change that spin–orbit coupling makes to the gap is from HSE06 made self-consistent with it.", "In our tests on five halides of Tl or Pb, HSE06's gap with the coupling was 0.4 to 1.0 eV narrower than the measured one.", "Coordinates of k are in the reciprocal axes of the conventional cell."], "structure": {"cell": {"a": 6.875, "c": 6.947}, "sites": [["Rb", "1a", 0, 0, 0], ["Ag", "1d", "1/3", "2/3", 0.5], ["Pb", "1f", "2/3", "1/3", 0.5], ["Cl", "6l", 0.3791, 0.0188, 0.7138]], "relaxed_in": "r²SCAN+rVV10", "starting_structure": "a calculated one from the Alexandria database"}, "values": {"band_gap_eV": 1.68, "gap_type": "indirect", "valence_top_at": "near k = (0.34, 0.32, 0.17)", "conduction_bottom_at": "Γ", "least_direct_gap_eV": 1.73, "least_direct_gap_at": "Γ", "band_gap_with_spin_orbit_eV": 1.68, "least_direct_gap_with_spin_orbit_eV": 1.73}, "ground_state": {"method": "r²SCAN+rVV10", "program": "our DFT code", "energy_above_hull_meV_per_atom": 95, "band_gap_eV": 0.71, "band_gap_with_spin_orbit_eV": 0.7, "magnetic_order": "none"}, "repeats": [{"of": "relaxation and ground state", "report": ["VASP relaxed RbAgPbCl₆ again in r²SCAN+rVV10, from our DFT code's structure but with its own starting spins, with VASP's own PAW files and energies of the elements. Our DFT code's values are in brackets.", "It has space group P312, with a = 6.878 Å (6.875 Å), c = 6.948 Å (6.947 Å), and no atom shifted by more than 0.002 Å within the cell.", "Formation energy: −1.165 eV per atom (−1.175).", "Volume: 31.63 Å³ per atom (31.60).", "Gap in HSE06: 1.67 eV (1.68).", "Gap in r²SCAN+rVV10: 0.70 eV (0.71).", "For the gap, VASP ran HSE06 on a coarse k-mesh. Its gap is corrected by the change in our DFT code's from that mesh to the ground state's, which is under 0.01 eV."], "run_times": {"this_calculation": ["The learned potential PET-OMat, finite-difference Hessian to precondition DFT's relaxation (9 atoms): 12 s on 4 vCPUs (Intel Xeon).", "Our DFT code, HSE06 single point with band energies (9 atoms, 12 k-points, bands at 2 k-points): 11 s on 16 vCPUs (Intel Xeon)."]}}], "notes_on_the_results": {"notes": ["The coupling changes the ground state's gap by at most a third, and on average narrows its direct gaps by under a third of the least one, so the bands are taken not to be inverted by it."]}, "run_times": {"this_property": ["Our DFT code, HSE06 single point with band energies, 2 runs (9 atoms): 28 s (3×3×3 k-mesh, bands at 6 k-points) and 56 s (4×4×4 k-mesh, bands at 4 k-points) on 16 vCPUs (Intel Xeon).", "Our DFT code, HSE06+SOC single point with band energies (9 atoms, 4×4×4 k-mesh, bands at 2 k-points): 4.8 min on 32 vCPUs (Intel Xeon).", "Together these used 2.9 vCPU-hours."]}}